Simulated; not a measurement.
{"formula": "HoCrO3", "space_group": "Pnma", "property": "band gap", "method": {"name": "HSE06, without phonons or spin–orbit coupling", "program": "our DFT code", "known_error": "In our tests on 44 magnetic insulators of 3d metals, HSE06 missed the measured gap, mostly an edge of absorption, by 0.7 eV on average, and was usually too wide."}, "notes": ["Real 4f levels can lie within the gap, and absorb light below it.", "Excitations within a partly filled d shell can absorb light far below this gap.", "Coordinates of k are in the reciprocal axes of the conventional cell.", "The remaining notes are on the crystal's structure and ground state.", "Ho is calculated as trivalent, with its 4f electrons held in the core, so their moment and levels are left out. Its PAW file is pslibrary's, regenerated with an added f projector that was set by agreement with VASP.", "r²SCAN+U can choose the wrong magnetic order, or give one to a crystal that really has none."], "caution": "The crystal's structure or ground state is in some doubt; see the notes after the results.", "structure": {"cell": {"a": 5.524, "b": 7.515, "c": 5.211}, "sites": [["Ho", "4c", 0.0696, 0.25, 0.4807], ["Cr", "4a", 0, 0, 0], ["O", "4c", 0.462, 0.25, 0.6103], ["O", "8d", 0.1972, 0.556, 0.692]], "relaxed_in": "r²SCAN+U (U = 1 eV on Cr)", "starting_structure": "a calculated one from the Materials Project"}, "values": {"band_gap_eV": 4.43, "gap_type": "indirect", "valence_top_at": "zone-boundary point k = (0.5, 0, 0.5)", "conduction_bottom_at": "Γ", "least_direct_gap_eV": 4.51, "least_direct_gap_at": "zone-boundary point k = (0.5, 0, 0.5)", "sizes_of_the_largest_moments_within_atomic_spheres_μB": {"Cr": 2.41}}, "measured": ["The measured optical gap is 3.29 eV, from a Tauc plot for direct transitions, at an unstated temperature, by diffuse reflectance, on a powder, taken here to be of the form with space group Pnma (Shi et al., Physical Review B, 2022). The calculation holds the 4f electrons of Ho in the core, and so leaves out their levels, which may set a measured gap.", "A measured optical gap includes the effect of vibrations, which usually narrow it, by as much as 1 eV in the widest gaps. The exciton's binding lowers it too, and only some calculations include that. It can lie above a calculated one where the gap is indirect or forbidden, or where it is read from a Tauc plot, which depends on the kind of transition that is assumed.", "Measured: band gap 3.26 eV (orthorhombic GdFeO3-type perovskite, powder, 300 K, UV-Vis-NIR absorption).", "Measured: band gap 3.29 eV (powder, UV-Vis diffuse reflectance).", "Measured: ordered moment 2.94 μB (for Cr, 4.2 K).", "Measured: ordered moment 2.9 μB (orthorhombic perovskite, for Cr, neutron diffraction)."], "ground_state": {"method": "r²SCAN+U", "program": "our DFT code", "energy_above_hull_meV_per_atom": 0, "band_gap_eV": 3.0, "magnetic_order_without_4f_moments": "antiferromagnetic"}, "notes_on_the_results": {"notes": ["The remaining notes are on the crystal's structure and ground state.", "Learned potentials relaxed some other structures of this formula and put them higher, and DFT didn't calculate them, so one may still be lower."]}, "run_times": {"this_property": ["Our DFT code, HSE06 single point with band energies (20 atoms, 24 k-points, bands at 6 k-points, spin-polarised): 4.8 min on 16 vCPUs (AMD EPYC)."]}}